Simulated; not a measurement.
{"material": "YCu₂ on CdTe(001)", "family": "metallic compounds on III–V and II–VI semiconductors", "design": {"semiconductor": "CdTe", "face": "(001)", "contact": "YCu2"}, "name": "YCu₂ on CdTe(001)", "semiconductor": "CdTe", "semiconductor_face": "(001)", "contact": "YCu2", "contact_structure": "relaxed from COD 2310298", "contact_space_group": "Imma", "spin": "none, so any magnetic order is left out", "terminating_element": null, "segregated_element": null, "method": "Periodic cells of alternating semiconductor and contact, each with two interfaces and its own orientation of the contact, which takes the strain. The learned potential PET-MAD chose each cell's endings and arrangement. Our DFT code then relaxed all but the semiconductor's middle in r²SCAN (PAW, 480 eV). A barrier joins r²SCAN's Fermi level to the bulk's HSE06 band edges through the electrostatic potential in that middle, with spin–orbit coupling in the valence edge. It and the interface energy are means of the cell's two interfaces. The interface energy is against the bulk semiconductor and the strained contact, whose strain energy is the learned potential's, at the chemical potentials given, which are in the middle of any range that is left free, and against the pure element for any added atoms. That with no reservoir has each cell at the potentials that favour it least, of those that the two crystals allow. A relaxation has settled once its forces are under 0.12 eV/Å and the next step promises under 0.03 eV, or once they are under 0.35 eV/Å and two steps have gained under 0.03 eV.", "check_against_measurements": {"summary": "This method failed its comparison with measurements on such contacts. Against 47 published barriers of cleanly laid contacts on III–V crystals, nearly all pure metals and two on an antimony-covered face, it was 0.30 eV off (root mean square), and 0.19 eV too low on average. The difference between two contacts on one crystal was 0.22 eV off, which is worse than the 0.17 eV of predicting none, though the difference between two semiconductors under one metal did beat that. These compounds, the ordered alloys and interface energies are unchecked. So these values are this method's, and aren't known to be a real contact's.", "properties": {}}, "notes": ["every interface is clean and at 0 K; the search lets the outer 3 to 4 Å of each crystal mix, which for a reactive metal can take up most or all of the contact, as that may be only 11 Å thick", "the search is short and can miss the lowest arrangement, and the barriers have no image lowering or band bending", "the k-mesh is shifted to leave out the zone's centre, so states at a band's very edge aren't sampled; a negative barrier means that the Fermi level lies in the band, and its size is rough", "VASP supplied the band edges' small steps from the k-mesh to the true extrema, and the spin–orbit shift", "the comparison with measurements above has no II–VI crystal; in a separate one, electron barriers on ZnS, ZnTe and CdTe were nearly 0.4 eV too low"], "caution": "Some of these results are doubtful; see the notes after them.", "electron_barrier_eV": 0.26, "hole_barrier_eV": 0.98, "hse06_band_gap_eV": 1.24, "interface_energy_J_per_m2": -0.66, "interface_energy_with_no_reservoir_J_per_m2": -0.03, "values_are": "means over the cells", "cells_without_a_result": 0, "barrier_standard_error_eV": 0.14, "barrier_standard_error_is": "from the 0.14 eV by which such a contact's cells usually scatter", "chemical_potentials_against_the_elements_eV": {"Cd": -0.57, "Te": -0.57, "Y": -0.39, "Cu": -0.19}, "cells": [{"contact_face": "(001)", "contact_strains_percent": [2.5, -4.3], "area_angstrom2": 86.1, "formula": "Cd28Cu36Te35Y25", "electron_barrier_eV": 0.26, "hole_barrier_eV": 0.98, "interface_energy_J_per_m2": -0.66, "depth_of_the_deepest_atom_whose_bonding_differs_from_the_bulks_angstrom": 3.5, "k_mesh": [4, 2, 1], "largest_force_eV_per_angstrom": 0.07, "relaxation_settled": true, "thickest_mixed_layer_angstrom": 4.7, "contact_atoms": 61, "contact_atoms_over_3.6_angstrom_from_the_semiconductors": 28, "structure_from_the_learned_potential": {"lattice_angstrom": [[4.639, 4.639, 0.0], [-9.278, 9.278, 0.0], [-0.434, 2.473, 39.081]], "species": ["Cu", "Cu", "Cu", "Cu", "Cu", "Cu", "Cu", "Cu", "Cu", "Cu", "Cu", "Cu", "Cd", "Cd", "Y", "Y", "Y", "Y", "Y", "Te", "Te", "Te", "Te", "Te", "Te", "Y", "Cd", "Cd", "Te", "Te", "Te", "Te", "Cd", "Cd", "Cd", "Cd", "Te", "Te", "Te", "Te", "Cd", "Cd", "Cd", "Cd", "Te", "Te", "Te", "Te", "Cd", "Cd", "Cd", "Cd", "Te", "Te", "Te", "Te", "Cd", "Cd", "Cd", "Cd", "Te", "Te", "Te", "Te", "Cd", "Cd", "Cd", "Cd", "Te", "Te", "Te", "Te", "Cd", "Y", "Cd", "Te", "Y", "Te", "Cd", "Te", "Cd", "Te", "Y", "Y", "Y", "Te", "Y", "Y", "Cu", "Cu", "Cu", "Cu", "Cu", "Cu", "Cu", "Cu", "Cu", "Cu", "Cu", "Cu", "Y", "Y", "Y", "Y", "Y", "Y", "Cu", "Cu", "Cu", "Cu", "Cu", "Cu", "Cu", "Cu", "Cu", "Cu", "Cu", "Cu", "Y", "Y", "Y", "Y", "Y", "Y"], "cartesian_positions_angstrom": [[0.523, 7.092, -16.726], [-2.278, 4.313, -16.719], [-5.432, 7.366, -16.653], [-2.65, 10.295, -16.601], [0.769, 1.13, -16.598], [3.668, 3.875, -16.538], [-7.297, 8.549, -15.575], [-0.821, 2.725, -15.593], [-3.82, 5.818, -15.582], [-0.958, 8.683, -15.575], [2.058, 5.587, -15.518], [-4.328, 11.476, -15.02], [-3.669, 8.48, -14.938], [1.785, 2.931, -14.765], [-0.819, 5.79, -14.58], [-6.198, 6.392, -13.967], [-3.11, 3.502, -14.008], [-0.227, 0.308, -13.899], [-5.933, 9.913, -13.19], [1.698, 5.468, -12.774], [-1.205, 8.321, -12.684], [-3.898, 11.872, -12.298], [1.162, 2.002, -11.941], [-4.632, 7.725, -11.629], [-1.833, 4.768, -11.613], [-4.452, 4.94, -10.347], [-4.872, 9.144, -9.075], [-0.099, 4.543, -9.336], [0.099, 7.162, -8.346], [-4.718, 11.753, -8.382], [0.044, 2.052, -8.256], [-4.676, 6.667, -7.864], [-2.642, 11.593, -6.493], [2.317, 2.338, -6.591], [-2.168, 2.324, -6.559], [-2.135, 6.972, -6.512], [-6.959, 9.278, -4.92], [2.32, 4.639, -4.92], [-2.32, 4.639, -4.92], [-2.32, 9.278, -4.92], [0.0, 9.278, -3.28], [-4.639, 9.278, -3.28], [4.639, 4.639, -3.28], [0.0, 4.639, -3.28], [-4.639, 6.959, -1.64], [-4.639, 11.598, -1.64], [0.0, 2.32, -1.64], [0.0, 6.959, -1.64], [-2.32, 2.32, 0.0], [-2.32, 6.959, 0.0], [-2.32, 11.598, 0.0], [2.32, 2.32, 0.0], [-2.32, 4.639, 1.64], [-2.32, 9.278, 1.64], [-6.959, 9.278, 1.64], [2.32, 4.639, 1.64], [4.639, 4.639, 3.28], [0.0, 4.639, 3.28], [0.0, 9.278, 3.28], [-4.639, 9.278, 3.28], [0.0, 2.32, 4.92], [0.0, 6.959, 4.92], [-4.639, 6.959, 4.92], [-4.639, 11.598, 4.92], [-2.345, 11.607, 6.468], [2.323, 2.327, 6.562], [2.307, 6.809, 6.598], [-2.33, 6.894, 6.53], [-1.904, 9.302, 7.99], [2.561, 4.544, 8.315], [-7.113, 9.2, 8.329], [-2.469, 4.66, 8.343], [0.082, 4.412, 9.55], [-6.501, 6.745, 9.937], [1.784, 1.961, 10.497], [-3.997, 8.128, 10.987], [-2.535, 5.481, 11.272], [-0.617, 9.074, 12.054], [0.453, 3.911, 12.256], [2.832, 5.905, 12.327], [-5.635, 10.14, 12.38], [-3.472, 12.195, 12.376], [0.935, 1.093, 13.704], [-5.251, 7.227, 13.724], [0.28, 6.686, 14.04], [-2.075, 4.456, 14.137], [-2.924, 9.541, 14.208], [3.162, 3.469, 14.236], [0.353, 3.659, 15.043], [-5.866, 9.753, 15.091], [-2.747, 6.743, 15.155], [-1.538, 1.79, 15.098], [-4.567, 4.87, 15.232], [-7.718, 7.915, 15.178], [-6.198, 6.336, 16.321], [-0.032, 0.192, 16.311], [-4.304, 8.215, 16.344], [1.834, 2.071, 16.327], [-3.149, 3.205, 16.402], [-1.054, 5.306, 16.421], [-1.38, 8.135, 17.276], [-4.498, 11.162, 17.222], [1.743, 5.02, 17.259], [-6.817, 8.858, 17.776], [-0.588, 2.69, 17.844], [-3.68, 5.784, 17.944], [-3.844, 8.757, 18.756], [2.364, 2.569, 18.753], [-0.708, 5.642, 18.79], [-2.034, 10.591, 18.754], [4.145, 4.334, 18.756], [1.118, 7.464, 18.791], [-5.385, 10.344, 20.006], [0.862, 4.089, 20.041], [-2.262, 7.212, 19.995], [-3.601, 12.14, 20.044], [2.669, 5.883, 20.055], [-0.449, 9.03, 20.004], [-5.315, 7.429, 20.835], [0.931, 1.148, 20.78], [-2.064, 4.152, 20.88], [3.24, 3.477, 21.846], [0.222, 6.563, 21.504], [-2.885, 9.687, 21.473]]}, "structure_relaxed_in_r2scan": {"lattice_angstrom": [[4.639, 4.639, 0.0], [-9.278, 9.278, 0.0], [-0.429, 2.459, 39.101]], "species": ["Cu", "Cu", "Cu", "Cu", "Cu", "Cu", "Cu", "Cu", "Cu", "Cu", "Cu", "Cu", "Cd", "Cd", "Y", "Y", "Y", "Y", "Y", "Te", "Te", "Te", "Te", "Te", "Te", "Y", "Cd", "Cd", "Te", "Te", "Te", "Te", "Cd", "Cd", "Cd", "Cd", "Te", "Te", "Te", "Te", "Cd", "Cd", "Cd", "Cd", "Te", "Te", "Te", "Te", "Cd", "Cd", "Cd", "Cd", "Te", "Te", "Te", "Te", "Cd", "Cd", "Cd", "Cd", "Te", "Te", "Te", "Te", "Cd", "Cd", "Cd", "Cd", "Te", "Te", "Te", "Te", "Cd", "Y", "Cd", "Te", "Y", "Te", "Cd", "Te", "Cd", "Te", "Y", "Y", "Y", "Te", "Y", "Y", "Cu", "Cu", "Cu", "Cu", "Cu", "Cu", "Cu", "Cu", "Cu", "Cu", "Cu", "Cu", "Y", "Y", "Y", "Y", "Y", "Y", "Cu", "Cu", "Cu", "Cu", "Cu", "Cu", "Cu", "Cu", "Cu", "Cu", "Cu", "Cu", "Y", "Y", "Y", "Y", "Y", "Y"], "cartesian_positions_angstrom": [[0.526, 7.093, -16.718], [-2.293, 4.307, -16.721], [-5.44, 7.371, -16.698], [-2.624, 10.317, -16.621], [0.747, 1.137, -16.624], [3.666, 3.907, -16.547], [-7.317, 8.544, -15.608], [-0.812, 2.745, -15.608], [-3.816, 5.843, -15.611], [-0.965, 8.676, -15.57], [2.055, 5.595, -15.511], [-4.334, 11.484, -15.062], [-3.687, 8.508, -15.041], [1.796, 2.917, -14.82], [-0.821, 5.78, -14.603], [-6.177, 6.412, -13.991], [-3.129, 3.504, -14.026], [-0.218, 0.323, -13.899], [-5.904, 9.92, -13.212], [1.71, 5.485, -12.774], [-1.193, 8.348, -12.685], [-3.884, 11.886, -12.33], [1.194, 2.015, -11.943], [-4.676, 7.734, -11.599], [-1.848, 4.745, -11.61], [-4.452, 4.959, -10.347], [-4.897, 9.137, -9.098], [-0.075, 4.54, -9.398], [0.102, 7.138, -8.331], [-4.719, 11.746, -8.374], [0.033, 2.061, -8.262], [-4.677, 6.683, -7.817], [-2.64, 11.589, -6.502], [2.302, 2.335, -6.605], [-2.172, 2.327, -6.568], [-2.128, 6.968, -6.523], [-6.959, 9.278, -4.92], [2.32, 4.639, -4.92], [-2.32, 4.639, -4.92], [-2.32, 9.278, -4.92], [0.0, 9.278, -3.28], [-4.639, 9.278, -3.28], [4.639, 4.639, -3.28], [0.0, 4.639, -3.28], [-4.639, 6.959, -1.64], [-4.639, 11.598, -1.64], [0.0, 2.32, -1.64], [0.0, 6.959, -1.64], [-2.32, 2.32, 0.0], [-2.32, 6.959, 0.0], [-2.32, 11.598, 0.0], [2.32, 2.32, 0.0], [-2.32, 4.639, 1.64], [-2.32, 9.278, 1.64], [-6.959, 9.278, 1.64], [2.32, 4.639, 1.64], [4.639, 4.639, 3.28], [0.0, 4.639, 3.28], [0.0, 9.278, 3.28], [-4.639, 9.278, 3.28], [0.0, 2.32, 4.92], [0.0, 6.959, 4.92], [-4.639, 6.959, 4.92], [-4.639, 11.598, 4.92], [-2.35, 11.628, 6.487], [2.319, 2.332, 6.585], [2.308, 6.805, 6.599], [-2.338, 6.888, 6.545], [-1.902, 9.296, 7.961], [2.605, 4.562, 8.29], [-7.061, 9.215, 8.334], [-2.411, 4.646, 8.326], [0.14, 4.424, 9.566], [-6.535, 6.704, 9.954], [1.731, 1.956, 10.518], [-4.032, 8.059, 10.971], [-2.558, 5.434, 11.273], [-0.638, 8.993, 12.043], [0.419, 3.893, 12.28], [2.797, 5.943, 12.332], [-5.622, 10.117, 12.37], [-3.513, 12.209, 12.343], [0.908, 1.071, 13.697], [-5.263, 7.208, 13.723], [0.286, 6.626, 14.112], [-2.133, 4.491, 14.134], [-2.91, 9.539, 14.282], [3.134, 3.463, 14.265], [0.326, 3.66, 15.056], [-5.858, 9.77, 15.082], [-2.76, 6.757, 15.162], [-1.54, 1.78, 15.124], [-4.575, 4.878, 15.247], [-7.738, 7.896, 15.156], [-6.19, 6.367, 16.339], [-0.021, 0.18, 16.318], [-4.318, 8.233, 16.336], [1.857, 2.067, 16.343], [-3.11, 3.251, 16.407], [-1.09, 5.282, 16.432], [-1.384, 8.147, 17.29], [-4.491, 11.191, 17.264], [1.746, 5.043, 17.285], [-6.791, 8.877, 17.785], [-0.559, 2.707, 17.847], [-3.688, 5.806, 17.951], [-3.851, 8.739, 18.755], [2.378, 2.591, 18.775], [-0.707, 5.66, 18.802], [-2.022, 10.599, 18.767], [4.156, 4.351, 18.766], [1.131, 7.486, 18.803], [-5.374, 10.336, 19.998], [0.86, 4.11, 20.043], [-2.278, 7.202, 20.002], [-3.604, 12.136, 20.051], [2.67, 5.889, 20.056], [-0.443, 9.03, 20.001], [-5.325, 7.41, 20.872], [0.928, 1.151, 20.789], [-2.061, 4.157, 20.897], [3.222, 3.485, 21.835], [0.217, 6.594, 21.492], [-2.854, 9.649, 21.448]]}}], "notes_on_the_results": {"notes": ["in cell 1 the two interfaces together are rich in the semiconductor's anions, as the search could choose among a face's endings and add atoms; a real contact with fewer to draw on could have another barrier", "in its cell the two crystals have mixed, so the interface isn't abrupt: the barrier there is that of the mixed layer found, and not of the contact's own crystal and face, and the interface energy includes the heat of that reaction, as far as this thin cell and short search let it go", "the search could add or remove atoms at the chemical potentials given, as if from a reservoir, and the interface energy includes what that gained; had the two crystals been their only source, with pure elements left over, the same cells would give −0.03 J/m², or less if those elements reacted in turn", "the calculated gap is 0.2 to 0.4 eV narrower than the measured one"]}, "run_times": ["structure search with the learned potential PET-MAD (124 atoms): 988 s on 16 vCPUs (AMD EPYC).", "r²SCAN relaxation in our DFT code (124 atoms): 193 s on 16 vCPUs (AMD EPYC).", "r²SCAN single point in our DFT code (124 atoms): 1,377 s on 16 vCPUs (Intel Xeon)."]}